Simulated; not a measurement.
{"formula": "C13H16O4S2", "space_group": "P2_1", "property": "spin–orbit splittings at the band edges", "method": {"name": "r²SCAN with spin–orbit coupling", "program": "dft", "known_error": "In our tests on 11 semiconductors with no atom heavier than tellurium, r²SCAN's split-off energies were typically 5% under the measured ones (in Carrier and Wei, arXiv:cond-mat/0403409), while its gaps are usually too narrow, and its spin splittings have had only one test against measurement (Sakano et al., arXiv:1205.3005)."}, "notes": ["The bands, and so the gap, were made self-consistent with spin–orbit coupling, with no atom moved.", "Coordinates of k are in the reciprocal axes of the conventional cell.", "The remaining notes are on the crystal's structure and ground state.", "In a crystal of molecules, the gap in r²SCAN+rVV10 was typically 35 to 45% narrower than by G₀W₀ in our tests."], "structure": {"cell": {"a": 9.822, "b": 5.76, "c": 12.212, "beta": 104.16}, "sites": [["C", "2a", 0.0095, 0, 0.3153], ["C", "2a", 0.0232, 0.8528, 0.7951], ["C", "2a", 0.0427, 0.139, 0.2324], ["C", "2a", 0.0914, 0.5713, 0.6293], ["C", "2a", 0.1223, 0.9279, 0.7393], ["C", "2a", 0.1564, 0.7854, 0.6575], ["C", "2a", 0.2673, 0.4228, 0.9605], ["C", "2a", 0.3263, 0.5098, 0.2768], ["C", "2a", 0.377, 0.5261, 0.1854], ["C", "2a", 0.4321, 0.4081, 0.3739], ["C", "2a", 0.4528, 0.8136, 0.6819], ["C", "2a", 0.4685, 0.5538, 0.7017], ["C", "2a", 0.4734, 0.9462, 0.7951], ["H", "2a", 0.0031, 0.4611, 0.1405], ["H", "2a", 0.0629, 0.8363, 0.3382], ["H", "2a", 0.119, 0.0785, 0.188], ["H", "2a", 0.1198, 0.4635, 0.5657], ["H", "2a", 0.1714, 0.0964, 0.7575], ["H", "2a", 0.1999, 0.2902, 0.9833], ["H", "2a", 0.2179, 0.4976, 0.8783], ["H", "2a", 0.2238, 0.5675, 0.2831], ["H", "2a", 0.3711, 0.3539, 0.9617], ["H", "2a", 0.3903, 0.4877, 0.7437], ["H", "2a", 0.3879, 0.273, 0.4178], ["H", "2a", 0.4048, 0.0978, 0.7884], ["H", "2a", 0.4277, 0.0207, 0.2431], ["H", "2a", 0.4528, 0.8361, 0.862], ["H", "2a", 0.4583, 0.4587, 0.6231], ["H", "2a", 0.4707, 0.5451, 0.4358], ["O", "2a", 0.1498, 0.7277, 0.0693], ["O", "2a", 0.2737, 0.1301, 0.5764], ["O", "2a", 0.2719, 0.7407, 0.487], ["O", "2a", 0.3786, 0.8264, 0.0281], ["S", "2a", 0.2867, 0.6537, 0.0588], ["S", "2a", 0.2842, 0.88, 0.5876]], "relaxed_in": "r²SCAN+rVV10", "starting_structure": "a measured one from the Crystallography Open Database"}, "values": {"r²SCAN_gap_without_the_coupling_eV": 4.55, "r²SCAN_gap_with_the_coupling_eV": 4.55, "valence_top_at": "near k = (0.5, 0.42, 0)", "conduction_bottom_at": "near k = (0.5, 0.46, −0.5)", "valence_spin_splitting_meV": 1, "conduction_spin_splitting_meV": 0}, "ground_state": {"method": "r²SCAN+rVV10", "program": "dft", "energy_above_hull_meV_per_atom": 204, "magnetic_order": "none"}, "notes_on_the_results": {"notes": ["Without the coupling, neither edge is a threefold level that lies clear of the other bands, so no split-off energy is given.", "Spins at the valence edge: the band's two branches lie 1.0 meV apart. The edge lies 0.091 Å⁻¹ from the zone-boundary point k = (0.5, 0.5, 0), where time reversal makes them meet, and 6.8 meV higher than the band there. That is more than the splitting, so the edge has been moved by something else, and no linear coefficient describes it.", "Spins at the conduction edge: the band's two branches lie within 1 meV of each other. The edge lies 0.045 Å⁻¹ from the zone-boundary point k = (0.5, 0.5, −0.5), where time reversal makes them meet, and 3.8 meV lower than the band there. That is more than the splitting, so the edge has been moved by something else, and no linear coefficient describes it."]}, "run_times": {"this_property": ["r²SCAN single point, 2 runs (70 atoms): 21 s (18 k-points) and 48 s (60 k-points) on 16 vCPUs (Intel Xeon).", "r²SCAN single point with band energies, 3 runs (70 atoms, 18 k-points): from 30 s (bands at 48 k-points) to 63 s (bands at 54 k-points) on 16 vCPUs, summing to 2.0 min.", "r²SCAN+SOC single point with band energies (70 atoms, 18 k-points, with a search for the band edges over many further k-points): 2.3 min on 16 vCPUs (AMD EPYC).", "Together these used 89 vCPU-minutes."]}}